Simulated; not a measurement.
{"formula": "La2ScSnO", "space_group": "P4/mmm", "property": "magnetic moments under pressure", "method": {"name": "r²SCAN, from cells of slightly less and more volume with the shape and atoms relaxed, at 0 K", "program": "dft", "known_error": "In our tests of r²SCAN on three strongly magnetic metals, the net moment's fall with pressure was within 12% of the measured one in two of them, but three times too small in YFe₂, and in 29 crystals whose d ln m/d ln V was 1 or more, another meta-GGA found no magnetic order in half, and typically differed by a factor of two in the rest."}, "notes": ["The values leave out spin–orbit coupling."], "caution": "The crystal's structure or ground state is in some doubt; see the notes after the results.", "values": {"log_moment_slope_with_log_volume": 13.6, "hydrostatic_bulk_modulus_GPa": 68.4}, "structure": {"cell": {"a": 5.216, "c": 4.341}, "sites": [["La", "2e", 0, 0.5, 0.5], ["Sc", "1a", 0, 0, 0], ["Sn", "1c", 0.5, 0.5, 0], ["O", "1b", 0, 0, 0.5]], "relaxed_in": "r²SCAN", "starting_structure": "a calculated one from the Alexandria database"}, "ground_state": {"method": "r²SCAN", "program": "dft", "energy_above_hull_meV_per_atom": 107, "magnetic_order": "antiferromagnetic"}, "notes_on_the_results": {"notes": ["With 2% less and more volume (steps of 0.02 in ln V), and the shape and atoms relaxed, in the same magnetic order, the pressure changes by +1.49 and −1.25 GPa, which is a bulk modulus of 68.4 GPa. Each 1% of volume changes a by 0.48% and c by 0.04%.", "The integral of the spin density's size, which is 0.14 μB per atom, changes by −21.80% when squeezed and by +32.51% when stretched, so d ln m/d ln V is 13.58.", "The remaining notes are on the crystal's structure and ground state.", "Only some starts reach its moments, and DFT often gives such a metal moments that the real one lacks, so this one's may not be real."]}, "run_times": {"this_property": ["r²SCAN relaxation in a fixed cell, 5 runs (10 atoms, 384 k-points, spin-polarised, 1 step): 15 to 26 s each on 16 vCPUs (Intel Xeon), summing to 93 s."]}}